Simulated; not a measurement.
{"formula": "BaSO4", "space_group": "Pnma", "property": "point defect", "of": {"defect": "O vacancy", "site": ["O", "8d", 0.0807, 0.0291, 0.8115]}, "method": {"name": "r²SCAN supercell at one k-point, searched from several starting structures in PBEsol, corrected for its size, and set against HSE06's band edges", "program": "VASP 6.6.1, with our DFT code for the band edges and the permittivity, and pydefect 0.10.1 for the correction", "known_error": "Seven anion vacancies' levels were 0.6 eV from measured ones on average; formation energies were 0.5 eV off for Schottky and Frenkel pairs, nearly all in halides, and a like calculation of neutral oxygen vacancies was 0.8 eV off."}, "notes": ["The remaining notes are on the crystal's structure and ground state.", "The gap in r²SCAN is typically 20 to 30% too narrow, by our tests."], "caution": "Some of these results are doubtful; see the notes after them.", "values": {"host_band_gap_eV": 8.12, "stable_charges": null, "transition_levels": [{"charges": "+2/+1", "above_valence_band_eV": null, "below_conduction_band_eV": null}, {"charges": "+1/0", "above_valence_band_eV": null, "below_conduction_band_eV": null}], "formation_energy_with_fermi_level_at_valence_band_top_eV": {"+2": -3.67, "+1": null, "0": 0.66}, "formation_energy_with_fermi_level_in_mid_gap_eV": 0.66, "growth_for_these_energies": {"favours_the_defect": "most", "chemical_potentials_from_elements_at_0_K_eV": {"O": -2.46}, "in_equilibrium_with": ["solid BaS from the Materials Project"]}, "opposite_growth": {"chemical_potentials_from_elements_at_0_K_eV": {"O": -1.1}, "in_equilibrium_with": ["O₂ gas at 1000 K and 1 bar"], "adds_to_formation_energy_eV": 1.36}, "unpaired_electrons": {"+2": 0, "+1": 1, "0": 0}}, "structure": {"cell": {"a": 8.905, "b": 5.454, "c": 7.177}, "sites": [["Ba", "4c", 0.1845, 0.25, 0.1578], ["S", "4c", 0.0635, 0.25, 0.6906], ["O", "4c", 0.1851, 0.25, 0.5502], ["O", "4c", 0.4135, 0.25, 0.8941], ["O", "8d", 0.0807, 0.0291, 0.8115]], "relaxed_in": "r²SCAN", "starting_structure": "a measured one from the Crystallography Open Database"}, "ground_state": {"method": "r²SCAN", "program": "our DFT code", "energy_above_hull_meV_per_atom": 0, "magnetic_order": "none"}, "notes_on_the_results": {"notes": ["Charges from +2 to −4 were calculated, in a supercell of 96 atoms whose images lie 11.4 Å apart. There, at one mean-value k-point, away from Γ, VASP relaxed 19 defect structures with PBEsol, and then, with r²SCAN, the best at each charge that the defect held. A relaxation stops, often at its first step in the second functional, once it is predicted to gain under 4 meV more in the first or 8 meV in the second, and that gain is counted. One that runs out of steps may have up to 50 meV left. The size correction (after Kumagai and Oba) uses a static permittivity of 8.5 to 16.0 by axis. Of three sites it is on the one that is lowest at a charge of +2, by 0.20 and 0.30 eV in PBEsol. Its other charges were started only there, and on another site its levels may differ.", "Aligned by the mean electrostatic potential, HSE06's valence-band top lies 0.84 eV below r²SCAN's, and its conduction-band bottom 0.32 eV above r²SCAN's, whose gap is 6.96 eV with the supercell's settings. Unless it is said below, a deep level stays put while those edges move, so its depth changes by that edge's shift.", "At a charge of +2, one O atom nearby moves 1.0 Å towards the site, and then has 2 S at 1.64 to 1.70 Å, while one other O atom moves 0.8 Å towards the site. At a charge of 0, one O atom nearby moves 2.3 Å, into the empty site (so that the vacancy is then on that atom's site), and then has 1 S at 1.53 Å. At a charge of −2, its nearest S (at first 1.49 Å away) moves about 0.1 Å outwards. At a charge of −4, one O atom nearby moves 1.4 Å, and then has 3 Ba at 2.46 to 2.49 Å and 4 O at 2.63 to 2.93 Å, while one other O atom moves 0.7 Å away from the site. At a charge of +1 the defect has the localised electron. 28% of its orbital is on one S, with 62% in all on four O nearby. The S's 4 bonds to O, of 1.43 to 1.70 Å, lengthen by between 0.02 and 0.78 Å. The S moves 0.19 Å relative to those neighbours. A bond breaks between one O and one S, which part from 1.70 to 2.48 Å.", "The following capture's numbers are only for information, and aren't settled, since the energy of one of its two charges isn't. At a charge of +1 the defect can capture a hole from the valence-band top, which frees 2.11 eV. The atoms then move, by 5.2 amu^½ Å in mass-weighted distance, and give 1.95 eV to phonons, so the emission peaks at 0.16 eV. Of that relaxation, 0.42 eV is the correction for the cell's size, mostly for the ions' polarisation beyond it. The motion and its forces are only those within the cell. By the forces that set off that motion, the phonons' mean energy is 38 meV, and so the Huang–Rhys factor is 51. That makes the band 0.64 eV wide at half its height in the cold, and 0.81 eV at 300 K. The two states' parabolas cross 0.00 eV up, which is the classical barrier to capture without light. Any error in HSE06's gap passes into these energies.", "At a charge of −4 the defect has more electrons than its kind usually holds. The extra electrons may be trapped on the host's atoms beside it, and no run shows whether they would be lower if trapped far away.", "At a charge of +1 the electron is loosely trapped. In our tests such ones came out up to 1.1 eV deeper than in HSE06, so that charge's energy and levels aren't settled. At a charge of −2, but for the move of the conduction-band bottom to HSE06's, electrons are bound hardly more deeply than in the perfect crystal, if at all, and may lie on the host. So that charge isn't counted. At a charge of −4, but for the move of the conduction-band bottom to HSE06's, electrons are bound hardly more deeply than in the perfect crystal, if at all, and may lie on the host. So that charge isn't counted. Whether a charge more negative than 0 is stable isn't known, since that turns on an energy that this method can't give.", "These numbers aren't settled, and are only for information. The charges that came out stable are +2, +1, 0, −2 and −4. With the Fermi level at the valence-band top, the formation energy came out at −1.56 eV at a charge of +1, 7.75 eV at −1, 13.41 eV at −2, 20.07 eV at −3 and 26.70 eV at −4. A localised carrier's energy is from an orbital of the distorted cell without it, and moves with its band edge from r²SCAN to HSE06. Counted from the valence-band top, the runs put the level (+2/+1) at 2.10 eV, the level (+1/0) at 2.22 eV, the level (0/−2) at 6.38 eV and the level (−2/−4) at 6.64 eV.", "O₂ is taken as no richer than at 1000 K and 1 bar, and all else is at 0 K. With the Fermi level less than 1.83 eV above the valence-band top its energy is below zero, so it would form until it had pushed the Fermi level back.", "At a charge of 0 the vacancy has moved from the site that is named to a neighbouring one, which may be of another kind. Only the nearest neighbours are listed, so longer bonds may be left out. HSE06 often makes so wide a gap too narrow, by a few tenths of an eV or, in the widest, by over 2 eV, so levels may lie further from one edge or both than is given, and one just inside the true gap may be missed. The edges' error also passes into the formation energies of charged states, and of those with a shallow or localised carrier.", "The remaining notes are on the crystal's structure and ground state.", "Learned potentials relaxed some other structures of this formula and put them higher, and DFT didn't calculate them, so one may still be lower."]}, "run_times": {"this_property": ["Our DFT code, r²SCAN single point (24 atoms, 36 k-points): 12 s on 4 vCPUs (AMD EPYC).", "Our DFT code, HSE06 single point with band energies (24 atoms, 16 k-points, bands at 2 k-points): 74 s on 16 vCPUs (AMD EPYC).", "Our DFT code, r²SCAN single point with band energies (24 atoms, 64 k-points, bands at 4 k-points): 21 s on 4 vCPUs (AMD EPYC).", "Our DFT code, r²SCAN DFPT Γ-point phonons, permittivity and Born charges with their ground state (24 atoms, 36 k-points, further k-points of its own for the field's response): 50 s on 16 vCPUs (AMD EPYC).", "pydefect, finite-size charge corrections, 27 runs: 2 to 8 s each on 4 vCPUs (AMD EPYC), summing to 80 s.", "Its runs, timed or not, include those on the perfect crystal, and any on an element, but not those behind its hull of competing phases."]}}